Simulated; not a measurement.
{"fragment": "CH2CHCHCH2", "formula": "C4H6", "face": "θ-CuAl₂(001)", "about": "Part of a network of reactions for the thermal atomic layer deposition of CuAl2 on itself. The slab was cut from the crystal at rev-vdW-DF2's lattice (a = 6.044, c = 4.870 Å), and is 7.1 Å thick, with its lowest 55% of atoms held and Al outermost. In rev-vdW-DF2 it had the lowest surface energy of 29 endings of 9 low-index faces that aren't polar, each in its smallest cell, at chemical potentials midway between those of the film's equilibria with its two neighbouring solids. In rev-vdW-DF2's tests of this slab with Cl, CO and an adatom, a finer k-mesh than the energies' moved an energy of adsorption by up to 0.07 eV (5.8%), a wider cell (where the site was the same) by 0.02 eV (1.8%), and more held layers by 0.10 eV (8.0%), where the percentages are of those energies' mean size. The film is taken to be this form of the crystal, though it may grow in another, or be amorphous.", "method": "Plane-wave PAW DFT. rev-vdW-DF2 made the structures and vibrations, from starts that learned potentials proposed, and r²SCAN+rVV10, optB88-vdW and RPBE are single points on those structures. optB88-vdW is close kin to rev-vdW-DF2, so their agreement shows little, and RPBE has no dispersion, so it binds large fragments too weakly. A star marks what is adsorbed. Each fragment is alone in its cell on a clean face, where a film that grows is crowded and rough. Energies are electronic, with no zero-point energy unless they say so. The slab is Al64Cu24, with its lowest 48 atoms held, in a cell of 1.46 nm² by 22.5 Å, with a dipole correction. Its k-mesh is 3×3 for structures and 3×3 for energies, which are extrapolated from a Gaussian smearing of 0.2 eV. Each energy had a search for lower electronic states. rev-vdW-DF2's also tested for a magnet, and the other methods have spin only where it found one. Free molecules and solids were relaxed in rev-vdW-DF2 too, in cells and meshes of their own, and each method has one cutoff for them and the slab. Atoms count as bonded within 1.22 times the sum of their covalent radii plus 0.1 Å, and hollows of different stacking aren't told apart. Wavenumbers are with the slab held still, so by the reduced mass the stretch of a bond to one of its atoms is too low, by up to about half where that atom is much the lighter.", "search": "The learned potential PET-MAD relaxed 112 starts, which were made by docking it at random sites. It then tried 64 changes to the lowest. Another learned potential relaxed 144 more starts. DFT relaxed 2 of the proposed structures.", "known_errors": ["Against 9 binding energies of H, O and small molecules on Ru, Rh and Ir, derived from measurements, the mean absolute error was 0.33 eV (29% of the mean size) in rev-vdW-DF2, 0.49 (43%) in r²SCAN+rVV10, 0.33 (29%) in optB88-vdW and 0.29 (25%) in RPBE. In rev-vdW-DF2, all of them were too strong. RPBE's error is mostly that of NH₃ and two alkanes, which it binds too weakly or not at all. In rev-vdW-DF2, 7 differences between them of over 0.2 eV (0.61 on average) were 25% off, and 100% had the right sign. So rev-vdW-DF2 missed our pass mark (0.2 eV and 25%, with differences under 50% off and 85% right in sign). Trends between faces are barely tested. No measured case had a halogen, a precursor or a large ligand, or was on Mo or a compound.", "A random 75 early fragments were searched again, about three times as hard and from another seed. In rev-vdW-DF2 that found a state over 0.1 eV lower (3% of a mean formation energy) in 6 of them, by at most 0.8 eV. The larger ones among them had had about 50 to 65 starts on PET-MAD, where later ones have 112."], "first_starts_that_became_something_else_on_PET-MAD": {"cyclo[CH(CH2)CH2CH]*": 1}, "adsorption_energy_eV": {"reaction": "CH2CHCHCH2(g) → CH2CHCHCH2*", "rev-vdW-DF2": -1.81, "r²SCAN+rVV10": -1.95, "optB88-vdW": -1.9, "RPBE": -0.89, "range": "1.06 eV, 65% of their mean size (0.14 eV without RPBE)", "signs": "agree"}, "formation_energy_eV": {"reaction": "4 CH4(g) → CH2CHCHCH2* + 5 H2(g)", "rev-vdW-DF2": 2.96, "r²SCAN+rVV10": 3.39, "optB88-vdW": 2.8, "RPBE": 4.18, "range": "1.38 eV, 41% of their mean size (0.59 eV without RPBE)", "signs": "agree"}, "desorption": {"about": "Whole, by detailed balance with an ideal gas, assuming that every collision sticks with no barrier, on 15 sites a nm². It may react sooner. The adsorbate's atoms vibrate harmonically on a rigid slab, with imaginary modes and those under 50 cm⁻¹ raised to that, which understates the entropy of what is loosely bound.", "°C": [200, 300, 400], "rev-vdW-DF2_zero_point_change_on_adsorbing_eV": -0.02, "free_energy_of_adsorption_at_10_Pa_eV": {"rev-vdW-DF2": [-0.42, -0.12, 0.17], "r²SCAN+rVV10": [-0.56, -0.26, 0.03], "optB88-vdW": [-0.51, -0.21, 0.08], "RPBE": [0.5, 0.8, 1.09]}, "log10_rate_constant_per_s": {"rev-vdW-DF2": [-0.5, 2.9, 5.3], "r²SCAN+rVV10": [-2.0, 1.7, 4.2], "optB88-vdW": [-1.4, 2.1, 4.6], "RPBE": [9.3, 11.0, 12.1], "range": [11.3, 9.3, 7.9], "range_without_RPBE": [1.5, 1.2, 1.1]}}, "in_rev-vdW-DF2": {"bonded": "C to 1 Al (×4)", "bonds_to_the_slab_Å": {"C1–Al(s)": [2.01], "C4–Al(s)": [2.04], "C6–Al(s)": [2.04], "C8–Al(s)": [2.01]}, "own_bonds_Å": {"C1–C4": 1.53, "C4–C6": 1.53, "C6–C8": 1.53}, "bader_charge_e": -2.56, "bader_charges_e": {"C1": -0.64, "C4": -0.59, "C6": -0.59, "C8": -0.64}, "work_function_eV": {"clean": 4.06, "with_it": 4.16}, "largest_move_of_a_slab_atom_Å": 0.49, "wavenumbers_cm-1": "155 179 221 332 379 442 476 503 516 614 616 820 931 948 969 1020 1049 1054 1102 1143 1204 1219 1371 1375 2809 2814 2877 2878 2937 2938", "poses_and_their_eV_above_it_on_the_structures_mesh": [["C to 1 Al (×4)", 0.0], ["C to 1 Al (×2)", 0.1]], "structure_Å": "C1 0.00 0.00 2.10; H2 -0.71 -0.42 2.85; H3 0.29 1.01 2.46; C4 1.23 -0.90 1.96; H5 1.95 -0.73 2.79; C6 0.86 -2.39 1.96; H7 0.14 -2.57 2.79; C8 2.08 -3.29 2.10; H9 1.80 -4.30 2.46; H10 2.79 -2.88 2.85; Al(s) -0.93 0.34 0.35; Al(s) 2.24 -0.41 0.26; Al(s) -0.16 -2.88 0.26; Al(s) 3.01 -3.63 0.35"}, "run_times": ["a search for a fragment's poses with the learned potential PET-MAD (98 atoms): 1,029 s on 16 vCPUs (Intel Xeon).", "relaxations with a learned potential, and not DFT (98 atoms): 19 s on one shared H100.", "rev-vdW-DF2 relaxation of a slab, 3 runs (88 to 98 atoms): 45 to 167 s each on 16 vCPUs (AMD EPYC).", "rev-vdW-DF2 single point on a slab, with a search for lower electronic states, 4 runs (88 to 98 atoms): 23 to 232 s each on 16 vCPUs (AMD EPYC).", "r²SCAN+rVV10 single point on a slab, with a search for lower electronic states, 2 runs (88 to 98 atoms): 96 to 105 s each on 16 vCPUs (AMD EPYC).", "optB88-vdW single point on a slab, with a search for lower electronic states, 2 runs (88 to 98 atoms): 29 to 44 s each on 16 vCPUs (AMD EPYC).", "RPBE single point on a slab, with a search for lower electronic states, 2 runs (88 to 98 atoms): 28 to 76 s each on 16 vCPUs (AMD EPYC, Intel Xeon).", "rev-vdW-DF2 force constants of an adsorbate by finite differences in the DFT code, 2 runs (98 atoms): 738 to 1,014 s each on 16 vCPUs (AMD EPYC, Intel Xeon)."]}